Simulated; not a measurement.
{"molecule": "ZrF2(NH2)", "what": "How amidodifluorozirconium ionises, takes up an electron and breaks into ions, in the gas", "formula": "H2F2NZr", "ligands": {"NH2": "amido"}, "about": "Each species is calculated as one molecule in vacuum, in its lowest form found. Molecules are chosen to fill series, and some have never been made.", "series": ["The ions of MF2(NH2), in the gas", "The ions of Zr(NH2)X2, in the gas", "The ions of ZrF2X, in the gas", "The ions of ZrFₙ(NH2), in the gas", "The ions of ZrF₃₋ₙ(NH2)ₙ, in the gas", "Ions by the loss of F from MF2(NH2), in the gas", "Ions by the loss of X from Zr(NH2)X2, in the gas", "Ions by the loss of F from ZrF2X, in the gas", "Ions by the loss of F from ZrFₙ(NH2), in the gas", "Ions by the loss of NH2 from MF2(NH2), in the gas", "Ions by the loss of NH2 from Zr(NH2)X2, in the gas", "Ions by the loss of X from ZrF2X, in the gas", "Ions by the loss of NH2 from ZrFₙ(NH2), in the gas"], "method": {"program": "PySCF 2.15.1, with density fitting. Our own code converges most of its orbitals, by direct minimisation, moves the atoms, and does some of its sums in a faster order.", "structures": "Relaxed in ωB97X-D3(BJ) and def2-TZVP (def2-SVP on C and H past 12 atoms), with core potentials beyond Kr, and with diffuse s and p functions for an anion. Differences of its forces gave the harmonic vibrations. Hirshfeld's charges and spins rest on spherical, spin-restricted Hartree–Fock atoms in their ground configurations, with fractional fillings.", "search": "A neutral's shapes, conformers and spins were searched with the learned potential OrbMol-v2, and then with DFT. Each ion was relaxed in its likely spins, first in def2-SVP, from the neutral's structure, from forms that the potential proposed and, with up to 8 atoms, from stretched and bent ones. It's the lowest form that any start reached, even if its bonds changed. Other isomers weren't searched for, and may lie lower.", "energies": "Differences of single points on those structures, with all electrons and scalar relativity (X2C), in x2c-TZVPPall with diffuse s, p and d functions (on H, x2c-TZVPall with a diffuse s). Each electronic state is the lowest found in ωB97X-D3(BJ), and the other methods start from it. Open shells are unrestricted, and so is a singlet where that was found to lower it. The main method is ωB97M-V, whose VV10 term is added after convergence, and B2GP-PLYP is a double hybrid. Each species has the spin that is lowest in ωB97M-V, unless all three other functionals put another lower. PBE0, and r²SCAN more so, tend to spread a hole or an extra electron too widely, which makes such ions too stable. An anion counts only if it holds its electron, in ωB97M-V and at its own structure, since the energy of one that doesn't depends on the basis.", "CCSD(T)": "On BHandHLYP's determinant of the same state, in x2c-QZVPPall with diffuse s to f functions (on H, x2c-TZVPPall with diffuse s and p). The empty orbitals are cut to the natural ones with fillings over about 10⁻⁴, and MP2 adds the rest. The valence is correlated, with the outer core of groups 1 to 12 and the filled d shell of groups 13 and 14. It isn't extrapolated to a complete basis.", "shared_terms": "Every method's value includes the same spin–orbit shift, from two-component X2C with Boettger's screening, in a split-valence basis, with 30% exact and 70% non-collinear Slater exchange, whose spin part is scaled where a transition metal's spin would otherwise change. In tests that scaling itself lowered a state by up to 0.14 eV (2% of an ionisation energy), and which states had it isn't recorded. The shift can also miss much of a degenerate level's lowering, which matters most in small radicals of heavy metals. Adiabatic values and thresholds are for 0 K, with the same unscaled zero-point energies. Vertical ones have none. An affinity is positive where the anion lies below the neutral.", "neutrals_whose_search_was_refined_in_PBE0-D3(BJ)_in_dft": ["ZrF2", "NH2"]}, "checks_against_measurements": ["On 24 measured vertical ionisation energies of transition metals' compounds (d⁰ and d¹⁰ halides and oxides, metallocenes and two carbonyls), ωB97M-V is off by a mean of 0.22 eV (2.3%), which passes the limit of 5% that was set beforehand, as do its trends. It had no case like this one, so this counts as unchecked.", "On 23 measured adiabatic ionisation energies of transition metals' compounds (small oxides, carbonyls, Cp compounds and three monofluorides), ωB97M-V is off by a mean of 0.22 eV (2.9%), which passes the limit of 5% that was set beforehand, as do its trends. It had no case like this one, so this counts as unchecked.", "On 36 measured adiabatic electron affinities of transition metals' compounds (mostly oxides and carbonyls, with only two halides), ωB97M-V is off by a mean of 0.20 eV (9.8%), which passes the limit of 12% that was set beforehand, as do its trends. It had no case like this one, so this counts as unchecked.", "On 14 measured vertical detachment energies (two thirds of them of metal halides' closed-shell anions), ωB97M-V is off by a mean of 0.13 eV (2.7%), but that is too few to judge. It gave no value for 1 more. Its mean signed error is -2.0%, and its largest is 0.22 eV. Its differences between related molecules are 17% off, and 5 of the 5 that are clearly not zero have the right sign. The other methods' mean errors are PBE0-D3(BJ) 11.1% on 14, r²SCAN-D4 15.0% on 14, B2GP-PLYP-D3(BJ) 5.4% on 14, CCSD(T) 1.2% on 14.", "On 16 measured thresholds of dissociative ionisation (of halomethanes, three hydrides and three carbonyls), ωB97M-V is off by a mean of 0.25 eV (2.1%), which passes the limit of 3% that was set beforehand, as do its trends. It had no case like this one, so this counts as unchecked.", "Vertical affinities and the other thresholds have no check of their own."], "check_of_the_search": "120 of these molecules, of up to 25 atoms, were drawn at random and calculated again from other starts, with twice the search. Of 63 main-group ones, 59 kept their ionisation energies and adiabatic affinity within 0.05 eV (about 0.5% of an ionisation energy), and in 1 a value changed by over 0.2 eV or only one search found the ion. Of 57 with a transition metal, 54 kept their ionisation energies and adiabatic affinity within 0.05 eV (about 0.5% of an ionisation energy), and in none a value changed by over 0.2 eV or only one search found the ion.", "check_in_a_second_code": "Psi4 1.11 repeated ωB97M-V's single points for 56 small molecules drawn at random, from its own first guess and with no search for the electronic state. Of 99 adiabatic ionisation energies and affinities, 88 agree within 0.02 eV (about 0.2% of an ionisation energy, or 1% of an affinity), and 9 differ by over 0.1 eV. In 8 of those Psi4's total energies are the higher, as they would be if it stopped in a higher state. The median difference is 0.3 meV. ", "doubts": ["Some of these results are doubtful; see the notes after them."], "ionisation": {"vertical_ionisation_energy": {"eV": {"ωB97M-V": 7.21, "PBE0-D3(BJ)": 7.27, "r²SCAN-D4": 7.22, "B2GP-PLYP-D3(BJ)": 7.22, "CCSD(T)": 7.24}, "agreement": "They agree on its sign, and span 0.06 eV (1% of ωB97M-V's).", "of_which_eV": {"spin–orbit": 0.0}}, "adiabatic_ionisation_energy": {"eV": {"ωB97M-V": 7.04, "PBE0-D3(BJ)": 7.07, "r²SCAN-D4": 7.05, "B2GP-PLYP-D3(BJ)": 7.08, "CCSD(T)": 7.1}, "agreement": "They agree on its sign, and span 0.06 eV (1% of ωB97M-V's).", "of_which_eV": {"zero-point": 0.04, "spin–orbit": 0.0}}, "the_ion's_relaxation_from_the_neutral's_structure_in_ωB97M-V_eV": -0.2, "the_orbital_that_is_emptied_in_ωB97M-V": {"percent_on": {"Zr 4d": 62, "Zr 5s": 34}, "rms_radius_Å": 1.6, "without_that_electron_it_is_a": "singlet"}}, "attachment": {"vertical_electron_affinity": {"eV": {"ωB97M-V": 0.54, "PBE0-D3(BJ)": 0.48, "r²SCAN-D4": 0.4, "B2GP-PLYP-D3(BJ)": 0.59, "CCSD(T)": 0.7}, "agreement": "They agree on its sign, and span 0.30 eV (56% of ωB97M-V's).", "of_which_eV": {"spin–orbit": 0.0}}, "adiabatic_electron_affinity": {"eV": {"ωB97M-V": 0.61, "PBE0-D3(BJ)": 0.51, "r²SCAN-D4": 0.45, "B2GP-PLYP-D3(BJ)": 0.65, "CCSD(T)": 0.75}, "agreement": "They agree on its sign, and span 0.30 eV (49% of ωB97M-V's).", "of_which_eV": {"zero-point": 0.04, "spin–orbit": 0.0}}, "anion's_vertical_detachment_energy": {"eV": {"ωB97M-V": 0.61, "PBE0-D3(BJ)": 0.54, "r²SCAN-D4": 0.46, "B2GP-PLYP-D3(BJ)": 0.65, "CCSD(T)": 0.76}, "agreement": "They agree on its sign, and span 0.30 eV (49% of ωB97M-V's).", "of_which_eV": {"spin–orbit": 0.0}}, "the_ion's_relaxation_from_the_neutral's_structure_in_ωB97M-V_eV": -0.03, "the_extra_electron's_orbital_in_the_relaxed_anion_in_ωB97M-V": {"percent_on": {"Zr 5s": 50, "Zr 4d": 44, "beyond the free atoms' filled and partly filled shells": 6}, "rms_radius_Å": 2.3, "without_that_electron_it_is_a": "doublet"}}, "breaking": {"a_threshold_is": "The least energy that an electron has to bring, for two parts at rest in their lowest forms. An ion can appear later than that, since no barrier or rate of breaking is calculated, and attachment happens only at the molecule's resonances, which aren't calculated either. A negative threshold means that the step gives out energy. To break a bond into neutrals or an ion pair, an electron usually has to excite the molecule first, which can take several eV more than the energy given. Only the breaks that are listed were calculated, and another, such as one within a ligand or the loss of H2 or HX, may need less.", "breaks": [{"parts": [{"species": "ZrF(NH2)", "name": "amidofluorozirconium", "spins": {"ZrF(NH2)": "triplet", "ZrF(NH2)⁺": "doublet", "ZrF(NH2)⁻": "doublet"}, "in_ωB97M-V_eV": {"adiabatic ionisation energy": 6.41, "adiabatic electron affinity": 0.83}}, {"species": "F", "name": "fluorine atom", "spins": {"F": "doublet", "F⁺": "triplet", "F⁻": "singlet"}, "in_ωB97M-V_eV": {"adiabatic ionisation energy": 17.43, "adiabatic electron affinity": 3.34}}], "thresholds": [{"bond dissociation energy at 0 K": "ZrF2(NH2) → ZrF(NH2) + F", "eV": {"ωB97M-V": 7.04, "PBE0-D3(BJ)": 6.87, "r²SCAN-D4": 7.0, "B2GP-PLYP-D3(BJ)": 7.04, "CCSD(T)": 7.08}, "agreement": "They agree on its sign, and span 0.21 eV (3% of ωB97M-V's).", "of_which_eV": {"zero-point": -0.07, "spin–orbit": -0.01}}, {"dissociative ionisation": "e⁻ + ZrF2(NH2) → ZrF(NH2)⁺ + F + 2 e⁻", "eV": {"ωB97M-V": 13.46, "PBE0-D3(BJ)": 13.36, "r²SCAN-D4": 13.47, "B2GP-PLYP-D3(BJ)": 13.51, "CCSD(T)": 13.58}, "agreement": "They agree on its sign, and span 0.22 eV (2% of ωB97M-V's).", "of_which_eV": {"zero-point": -0.05, "spin–orbit": 0.0}, "dissociation_energy_of_ZrF2(NH2)⁺_into_these_in_ωB97M-V_eV": 6.41}, {"dissociative ionisation": "e⁻ + ZrF2(NH2) → ZrF(NH2) + F⁺ + 2 e⁻", "eV": {"ωB97M-V": 24.47, "PBE0-D3(BJ)": 24.3, "r²SCAN-D4": 24.53, "B2GP-PLYP-D3(BJ)": 24.41, "CCSD(T)": 24.4}, "agreement": "They agree on its sign, and span 0.23 eV (1% of ωB97M-V's).", "of_which_eV": {"zero-point": -0.07, "spin–orbit": -0.01}, "dissociation_energy_of_ZrF2(NH2)⁺_into_these_in_ωB97M-V_eV": 17.43}, {"dissociative attachment": "e⁻ + ZrF2(NH2) → ZrF(NH2)⁻ + F", "eV": {"ωB97M-V": 6.22, "PBE0-D3(BJ)": 6.22, "r²SCAN-D4": 6.44, "B2GP-PLYP-D3(BJ)": 6.26, "CCSD(T)": 6.14}, "agreement": "They agree on its sign, and span 0.30 eV (5% of ωB97M-V's).", "of_which_eV": {"zero-point": -0.11, "spin–orbit": -0.01}, "dissociation_energy_of_ZrF2(NH2)⁻_into_these_in_ωB97M-V_eV": 6.82}, {"dissociative attachment": "e⁻ + ZrF2(NH2) → ZrF(NH2) + F⁻", "eV": {"ωB97M-V": 3.71, "PBE0-D3(BJ)": 3.65, "r²SCAN-D4": 3.72, "B2GP-PLYP-D3(BJ)": 3.68, "CCSD(T)": 3.73}, "agreement": "They agree on its sign, and span 0.08 eV (2% of ωB97M-V's).", "of_which_eV": {"zero-point": -0.07, "spin–orbit": -0.01}, "dissociation_energy_of_ZrF2(NH2)⁻_into_these_in_ωB97M-V_eV": 4.32}, {"ion pair": "e⁻ + ZrF2(NH2) → ZrF(NH2)⁺ + F⁻ + e⁻", "eV": {"ωB97M-V": 10.12, "PBE0-D3(BJ)": 10.14, "r²SCAN-D4": 10.18, "B2GP-PLYP-D3(BJ)": 10.16, "CCSD(T)": 10.23}, "agreement": "They agree on its sign, and span 0.11 eV (1% of ωB97M-V's).", "of_which_eV": {"zero-point": -0.05, "spin–orbit": 0.0}}]}, {"parts": [{"species": "ZrF2", "name": "zirconium difluoride", "spins": {"ZrF2": "triplet"}, "notes": ["Its ions weren't calculated here."]}, {"species": "NH2", "name": "amino radical", "spins": {"NH2": "doublet", "NH2⁺": "triplet", "NH2⁻": "singlet"}, "in_ωB97M-V_eV": {"adiabatic ionisation energy": 11.11, "adiabatic electron affinity": 0.67}}], "thresholds": [{"bond dissociation energy at 0 K": "ZrF2(NH2) → ZrF2 + NH2", "eV": {"ωB97M-V": 4.62, "PBE0-D3(BJ)": 4.51, "r²SCAN-D4": 4.46, "B2GP-PLYP-D3(BJ)": 4.63, "CCSD(T)": 4.65}, "agreement": "They agree on its sign, and span 0.19 eV (4% of ωB97M-V's).", "of_which_eV": {"zero-point": -0.16, "spin–orbit": -0.01}}, {"dissociative ionisation": "e⁻ + ZrF2(NH2) → ZrF2 + NH2⁺ + 2 e⁻", "eV": {"ωB97M-V": 15.73, "PBE0-D3(BJ)": 15.6, "r²SCAN-D4": 15.55, "B2GP-PLYP-D3(BJ)": 15.71, "CCSD(T)": 15.78}, "agreement": "They agree on its sign, and span 0.23 eV (1% of ωB97M-V's).", "of_which_eV": {"zero-point": -0.22, "spin–orbit": -0.01}, "dissociation_energy_of_ZrF2(NH2)⁺_into_these_in_ωB97M-V_eV": 8.69}, {"dissociative attachment": "e⁻ + ZrF2(NH2) → ZrF2 + NH2⁻", "eV": {"ωB97M-V": 3.95, "PBE0-D3(BJ)": 3.97, "r²SCAN-D4": 3.93, "B2GP-PLYP-D3(BJ)": 3.98, "CCSD(T)": 3.93}, "agreement": "They agree on its sign, and span 0.05 eV (1% of ωB97M-V's).", "of_which_eV": {"zero-point": -0.17, "spin–orbit": -0.01}, "dissociation_energy_of_ZrF2(NH2)⁻_into_these_in_ωB97M-V_eV": 4.56}]}], "notes": ["Some or all of the channels that give an ion of ZrF2 are missing here, and they may need much less than those given."]}, "structures": [{"species": "ZrF2(NH2)", "spin": "doublet", "⟨S²⟩_in_ωB97M-V": 0.75, "starts_relaxed": {"by the learned potential": 24, "by DFT": 5}, "in_ωB97X-D3(BJ)": {"parts": [{"part": "Zr", "count": 1, "Hirshfeld_charge_e": 0.74, "Hirshfeld_spin": 0.97}, {"part": "F", "count": 2, "distances_Å": {"Zr–F": 1.922}, "Hirshfeld_charge_e": -0.3, "Hirshfeld_spin": 0.01}, {"part": "NH2", "count": 1, "distances_Å": {"Zr–N": 2.026}, "Hirshfeld_charge_e": -0.15, "Hirshfeld_spin": 0.01}], "angles_degrees": {"F–Zr–F": [125], "F–Zr–N": [118]}, "zero_point_energy_eV": 0.769, "harmonic_wavenumbers_cm⁻¹": "72 149 155 314 470 542 622 659 660 1557 3562 3647", "atoms_Å": "Zr 0.000 0.000 0.000; F 0.049 -1.887 -0.360; F -0.044 1.374 -1.343; N -0.004 0.586 1.939; H -0.034 1.541 2.274; H 0.023 -0.027 2.745"}}, {"species": "ZrF2(NH2)⁺", "spin": "singlet", "spins_relaxed": ["singlet", "triplet"], "starts_relaxed": {"by the learned potential": 26, "by DFT": 8}, "in_ωB97X-D3(BJ)": {"parts": [{"part": "Zr", "count": 1, "Hirshfeld_charge_e": 1.37}, {"part": "F", "count": 2, "distances_Å": {"Zr–F": 1.86}, "Hirshfeld_charge_e": -0.2}, {"part": "NH2", "count": 1, "distances_Å": {"Zr–N": 1.952}, "Hirshfeld_charge_e": 0.04}], "angles_degrees": {"F–Zr–F": [121], "F–Zr–N": [111]}, "zero_point_energy_eV": 0.805, "harmonic_wavenumbers_cm⁻¹": "94 167 175 432 543 709 728 749 752 1553 3503 3585", "atoms_Å": "Zr 0.000 0.000 0.000; F -0.451 -1.805 0.028; F -0.580 1.109 -1.377; N -0.291 0.826 1.745; H -0.473 1.815 1.909; H -0.410 0.325 2.623"}}, {"species": "ZrF2(NH2)⁻", "spin": "singlet", "spins_relaxed": ["singlet", "triplet"], "starts_relaxed": {"by the learned potential": 44, "by DFT": 14}, "in_ωB97X-D3(BJ)": {"parts": [{"part": "Zr", "count": 1, "Hirshfeld_charge_e": 0.0}, {"part": "F", "count": 2, "distances_Å": {"Zr–F": 1.953}, "Hirshfeld_charge_e": -0.35}, {"part": "NH2", "count": 1, "distances_Å": {"Zr–N": 2.067}, "Hirshfeld_charge_e": -0.3}], "angles_degrees": {"F–Zr–F": [123], "F–Zr–N": [118, 119]}, "zero_point_energy_eV": 0.725, "harmonic_wavenumbers_cm⁻¹": "95 117 122 133 308 416 552 592 597 1541 3566 3655", "atoms_Å": "Zr 0.000 0.000 0.000; F 0.038 -1.910 -0.408; F -0.027 1.380 -1.381; N -0.013 0.589 1.981; H -0.069 1.542 2.313; H 0.035 -0.026 2.782"}}], "notes_on_the_results": {"doubts": ["The singlet of ZrF(NH2) lies too close to its triplet to be sure of its spin.", "The singlet of ZrF2 lies too close to its triplet to be sure of its spin."]}, "run_times": ["search over shapes, conformers and spins, with the learned potential OrbMol-v2, 2 runs (5 to 6 atoms): 18 to 28 s each on 4 vCPUs (AMD EPYC, Intel Xeon).", "ωB97X-D3(BJ) relaxations of a neutral species, with its vibrations, and its single points in four functionals and with spin–orbit coupling, and its ions at that structure, its Hartree–Fock orbitals and its dipole in small fields, in PySCF, 4 runs (1 to 6 atoms): 14 to 901 s each on 4 vCPUs (AMD EPYC).", "CCSD(T) in a quadruple-zeta basis, in PySCF, 6 runs (6 atoms): 64 to 265 s each on 16 vCPUs (AMD EPYC, Intel Xeon).", "search over the ions' shapes, conformers and spins, with the learned potential OrbMol-v2, 3 runs (3 to 6 atoms): 16 to 35 s each on 4 vCPUs (AMD EPYC).", "ωB97X-D3(BJ) relaxations of a cation, with its vibrations, and its single points in four functionals and with spin–orbit coupling, in PySCF, 4 runs (1 to 6 atoms): 10 to 450 s each on 4 vCPUs (AMD EPYC).", "ωB97X-D3(BJ) relaxations of an anion, with its vibrations, and its single points in four functionals and with spin–orbit coupling, in PySCF, 4 runs (1 to 6 atoms): 13 to 791 s each on 4 vCPUs (AMD EPYC, Intel Xeon).", "CCSD(T) in a quadruple-zeta basis, in PySCF, 4 runs (3 to 5 atoms): 51 to 792 s each on 8 vCPUs (AMD EPYC, Intel Xeon).", "CCSD(T) in a quadruple-zeta basis, in PySCF, 6 runs (1 to 3 atoms): 7 to 10 s each on 4 vCPUs (AMD EPYC).", "ωB97X-D3(BJ) relaxations of a neutral species, with its vibrations, and its single points in four functionals and with spin–orbit coupling, in PySCF (3 atoms): 160 s on 4 vCPUs (AMD EPYC)."]}